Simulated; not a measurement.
{"material": "AlN with Sc on 20.8% of the cation sites, stress-free", "series": ["AlN with n Sc on cation sites, in a cell of 48 formula units, stress-free: the number n changes"], "method": "Plane-wave PAW DFT in our DFT code, with static nuclei, in a neutral periodic cell of 48 formula units, Al38Sc10N48. Structures were searched with the learned potential PET-MAD, which also proposed the steps, and relaxed on r²SCAN+rVV10's forces at the k-point (¼, ¼, ¼). Values in r²SCAN, PBEsol and LDA are each relaxed again in that functional, on its own lattice, and HSE06's are single points on the r²SCAN+rVV10 structures. Energies, gaps and charges are taken on four k-points that include Γ, after a search for lower electronic states, which also tries spin in the main method, and in the others if the gap is narrow. A gap is between the last filled and the first empty level there, a defect's included. The smooth cutoff is centred at 570 eV, or 510 eV in HSE06. The cell's size and c/a are free, and it keeps its hexagonal or cubic shape. The cations are in one fixed quasi-random arrangement. Coordinations are Hoppe's effective ones, with their weighted bond lengths. The layered structure is the wurtzite's own cell, relaxed with each column's mean buckling held at zero, so it needn't be a minimum. Rock salt and zinc blende have a quasi-random arrangement of their own. Two cells' levels are lined up by the mean electrostatic potential at their N atoms. There is no vibrational, surface or interface energy.", "known_errors": ["The checks against measurements give mean differences, for r²SCAN+rVV10 unless another method is named. Our marks were set beforehand. A value's is in brackets, and changes between compositions or stresses have to be within 50% of their size, with 80% going the right way.", "The lattice constant a, against AlScN and GaScN films: 0.8% off on 13 values (mark 1%); the changes are 31% off; 9 of 9 go the right way. This met our marks.", "The ratio c/a, against AlScN, AlBN, GaScN and ZnMgO films: 0.9% off on 20 values (mark 1.5%); the changes are 33% off; 12 of 12 go the right way. This met our marks.", "The HSE06 gap, against AlScN, AlBN, AlYN and ZnMgO films: 12% off on 13 values (mark 10%); the changes are 39% off; 7 of 8 go the right way. This missed our marks.", "The dopant's share past which rock salt is lower than wurtzite, against where it first appears in films: 33% off on 4 values (mark 25%). This missed our marks. It's 49% against 35 to 40% in AlScN, 37% against 58% in ZnMgO, and 19% against 30% in AlCrN.", "Other dopants weren't checked, nor the effects of vacancies or strain.", "VASP's r²SCAN+rVV10 differs by 1% on 7 energies (of 339 meV per formula unit on average).", "In undoped crystals, on 33 energies (of 350 meV per formula unit on average), the differences from the RPA are 3% for r²SCAN+rVV10, 5% for r²SCAN, 9% for PBEsol, 6% for LDA and 4% for HSE06.", "A doped cell's stress-free phases are searched twice, the second time harder. So a lower form may remain.", "Another quasi-random arrangement of the dopants changed 36 energies between phases by 5% on average, and 27 meV per formula unit at most."], "energy_over_the_wurtzite_phase_meV_per_formula_unit": {"layered hexagonal (held flat)": {"r²SCAN+rVV10": 134.3, "r²SCAN": 144.9, "PBEsol": 95.9, "LDA": 88.3, "HSE06": 131.6, "methods_agree_on_the_sign": "yes"}, "rock salt": {"r²SCAN+rVV10": 180.4, "r²SCAN": 224.7, "PBEsol": 94.3, "LDA": 74.1, "HSE06": 180.8, "methods_agree_on_the_sign": "yes"}, "zinc blende": {"r²SCAN+rVV10": 89.2, "r²SCAN": 88.7, "PBEsol": 82.8, "LDA": 85.2, "HSE06": 93.3, "methods_agree_on_the_sign": "yes"}}, "lowest_of_these": {"r²SCAN+rVV10": "wurtzite", "r²SCAN": "wurtzite", "PBEsol": "wurtzite", "LDA": "wurtzite", "HSE06": "wurtzite"}, "changes": {"from": "AlN, stress-free", "the layered hexagonal (held flat) phase's energy over the wurtzite phase's, in meV per formula unit": {"r²SCAN+rVV10": -83.1, "r²SCAN": -82.5, "PBEsol": -88.8, "LDA": -92.9, "HSE06": -84.3, "methods_agree_on_the_sign": "yes"}, "the rock salt phase's energy over the wurtzite phase's, in meV per formula unit": {"r²SCAN+rVV10": -120.5, "r²SCAN": -117.5, "PBEsol": -114.4, "LDA": -119.9, "HSE06": -109.6, "methods_agree_on_the_sign": "yes"}, "the zinc blende phase's energy over the wurtzite phase's, in meV per formula unit": {"r²SCAN+rVV10": 41.3, "r²SCAN": 40.4, "PBEsol": 38.3, "LDA": 40.1, "HSE06": 41.0, "methods_agree_on_the_sign": "yes"}, "the wurtzite phase's gap, in eV": {"r²SCAN+rVV10": -0.74, "r²SCAN": -0.72, "PBEsol": -0.48, "LDA": -0.8, "HSE06": -0.6, "methods_agree_on_the_sign": "yes"}, "the wurtzite phase's last filled and first empty levels, in eV": {"HSE06": [-0.06, -0.66]}}, "phases": {"wurtzite": {"search": "PET-MAD relaxed 51 starts, of which 51 kept this phase, and r²SCAN+rVV10 refined 2.", "r²SCAN+rVV10": {"a_A": 3.198, "c_A": 5.005, "c_over_a": 1.565, "mean_u": 0.3885, "least_and_most_buckling_of_a_column_A": [0.34, 0.63], "volume_per_cation_site_A3": 22.16, "by_element": {"Al": {"coordination": 4.0, "bond_A": 1.9, "bader_charge_e": 2.5}, "Sc": {"coordination": 4.0, "bond_A": 2.068, "bader_charge_e": 1.89}, "N": {"coordination": 3.8, "bond_A": 1.922, "bader_charge_e": -2.37}}}, "r²SCAN": {"a_A": 3.201, "c_A": 5.017}, "PBEsol": {"a_A": 3.205, "c_A": 5.002}, "LDA": {"a_A": 3.18, "c_A": 4.957}, "gap_eV": {"r²SCAN+rVV10": 4.15, "r²SCAN": 4.18, "PBEsol": 3.63, "LDA": 3.62, "HSE06": 5.03}}, "layered hexagonal (held flat)": {"r²SCAN+rVV10": {"a_A": 3.375, "c_A": 4.235, "c_over_a": 1.255, "mean_u": 0.5, "least_and_most_buckling_of_a_column_A": [0.0, 0.0], "volume_per_cation_site_A3": 20.9, "by_element": {"Al": {"coordination": 4.6, "bond_A": 1.965, "bader_charge_e": 2.52}, "Sc": {"coordination": 4.9, "bond_A": 2.094, "bader_charge_e": 1.88}, "N": {"coordination": 4.6, "bond_A": 1.987, "bader_charge_e": -2.38}}}, "r²SCAN": {"a_A": 3.379, "c_A": 4.242}, "PBEsol": {"a_A": 3.383, "c_A": 4.23}, "LDA": {"a_A": 3.358, "c_A": 4.189}, "gap_eV": {"r²SCAN+rVV10": 2.46, "r²SCAN": 2.47, "PBEsol": 2.03, "LDA": 1.98, "HSE06": 3.34}, "last_filled_and_first_empty_levels'_shifts_from_the_wurtzite_phase_eV": {"HSE06": [1.36, -0.33]}}, "rock salt": {"search": "PET-MAD relaxed 51 starts, of which 51 kept this phase, and r²SCAN+rVV10 refined 2.", "r²SCAN+rVV10": {"a_A": 4.148, "volume_per_cation_site_A3": 17.84, "by_element": {"Al": {"coordination": 5.9, "bond_A": 2.049, "bader_charge_e": 2.53}, "Sc": {"coordination": 5.9, "bond_A": 2.147, "bader_charge_e": 1.89}, "N": {"coordination": 5.9, "bond_A": 2.066, "bader_charge_e": -2.4}}}, "r²SCAN": {"a_A": 4.153}, "PBEsol": {"a_A": 4.151}, "LDA": {"a_A": 4.117}, "gap_eV": {"r²SCAN+rVV10": 2.35, "r²SCAN": 2.37, "PBEsol": 1.85, "LDA": 1.79, "HSE06": 3.18}, "last_filled_and_first_empty_levels'_shifts_from_the_wurtzite_phase_eV": {"HSE06": [1.1, -0.75]}}, "zinc blende": {"search": "PET-MAD relaxed 51 starts, of which 51 kept this phase, and r²SCAN+rVV10 refined 2.", "r²SCAN+rVV10": {"a_A": 4.469, "volume_per_cation_site_A3": 22.31, "by_element": {"Al": {"coordination": 4.0, "bond_A": 1.904, "bader_charge_e": 2.49}, "Sc": {"coordination": 4.0, "bond_A": 2.062, "bader_charge_e": 1.87}, "N": {"coordination": 3.9, "bond_A": 1.926, "bader_charge_e": -2.36}}}, "r²SCAN": {"a_A": 4.475}, "PBEsol": {"a_A": 4.474}, "LDA": {"a_A": 4.438}, "gap_eV": {"r²SCAN+rVV10": 3.46, "r²SCAN": 3.49, "PBEsol": 2.93, "LDA": 2.94, "HSE06": 4.22}, "last_filled_and_first_empty_levels'_shifts_from_the_wurtzite_phase_eV": {"HSE06": [-0.15, -0.96]}}}, "r²SCAN+rVV10_structure_of_the_wurtzite_phase": {"cell_A": [[9.594, 0.0, 0.0], [0.0, 11.078, 0.0], [0.0, 0.0, 10.01]], "fractional_positions": {"Al": "0.9994 0.9995 0.0003; 0.1608 0.2507 0.0001; 0.9994 0.1631 0.2511; 0.1617 0.4113 0.2492; 0.9942 0.0008 0.5023; 0.1584 0.2511 0.5019; 0.9983 0.1668 0.7510; 0.1610 0.4131 0.7525; 0.0037 0.5021 0.9984; 0.1565 0.7505 0.0022; 0.0020 0.6706 0.2518; 0.1578 0.9199 0.2540; 0.9954 0.4991 0.5042; 0.1577 0.7532 0.5012; 0.9968 0.6664 0.7498; 0.1580 0.9181 0.7499; 0.3298 0.1719 0.2564; 0.5038 0.4082 0.2576; 0.5045 0.2459 0.5009; 0.3277 0.1640 0.7477; 0.3301 0.4972 0.0081; 0.5024 0.7495 0.9985; 0.5049 0.9222 0.2578; 0.5075 0.7516 0.5046; 0.5033 0.9169 0.7460; 0.8378 0.2485 0.9988; 0.6698 0.1621 0.2575; 0.6740 0.9981 0.5035; 0.8347 0.2500 0.5035; 0.6719 0.1643 0.7458; 0.8381 0.4172 0.7537; 0.6668 0.5023 0.9971; 0.8416 0.7496 0.9991; 0.8379 0.9184 0.2538; 0.6761 0.5015 0.5060; 0.8352 0.7499 0.5034; 0.6750 0.6707 0.7527; 0.8388 0.9151 0.7489", "Sc": "0.3283 0.9965 0.9997; 0.5006 0.2546 0.9981; 0.3308 0.9998 0.4901; 0.5015 0.4157 0.7378; 0.3303 0.6722 0.2369; 0.3275 0.4985 0.4844; 0.3289 0.6702 0.7498; 0.6730 0.9971 0.9949; 0.8370 0.4139 0.2432; 0.6691 0.6701 0.2441", "N": "0.9991 0.0025 0.1911; 0.1622 0.2474 0.1911; 0.9970 0.1644 0.4426; 0.1450 0.4096 0.4368; 0.9975 0.0041 0.6917; 0.1619 0.2488 0.6923; 0.9999 0.1654 0.9415; 0.1656 0.4158 0.9443; 0.0145 0.5099 0.1864; 0.1523 0.7619 0.1899; 0.9978 0.6636 0.4432; 0.1473 0.9131 0.4411; 0.0004 0.4999 0.6957; 0.1501 0.7574 0.6896; 0.0002 0.6632 0.9391; 0.1526 0.9098 0.9387; 0.3313 0.0028 0.2176; 0.5025 0.2437 0.2072; 0.3296 0.1839 0.4446; 0.5181 0.4112 0.4513; 0.3295 0.9962 0.7025; 0.5000 0.2326 0.6914; 0.3200 0.1726 0.9364; 0.4975 0.4328 0.9433; 0.3342 0.4824 0.2044; 0.5019 0.7685 0.1845; 0.3328 0.6843 0.4508; 0.5166 0.9127 0.4461; 0.3169 0.4951 0.6891; 0.5141 0.7534 0.6932; 0.3284 0.6656 0.9670; 0.4999 0.9059 0.9324; 0.6701 0.9998 0.2038; 0.8336 0.2351 0.1886; 0.6713 0.1636 0.4484; 0.8340 0.4151 0.4513; 0.6725 0.9984 0.6961; 0.8351 0.2520 0.6937; 0.6789 0.1734 0.9327; 0.8365 0.4170 0.9487; 0.6544 0.4929 0.1852; 0.8475 0.7580 0.1885; 0.6701 0.6654 0.4517; 0.8350 0.9145 0.4449; 0.6836 0.5082 0.6956; 0.8366 0.7516 0.6931; 0.6721 0.6686 0.9474; 0.8483 0.9089 0.9367"}}, "run_times": ["one phase's search with PET-MAD, and its r²SCAN+rVV10 relaxations in our DFT code, 3 runs (96 atoms): 130 to 168 s each on 4 vCPUs (AMD EPYC).", "one phase's search with PET-MAD, and its r²SCAN+rVV10 relaxations in our DFT code, 3 runs (96 atoms): 105 to 117 s each on 8 vCPUs (AMD EPYC).", "one route's r²SCAN+rVV10 relaxations and elastic bands in our DFT code, with starts and steps from PET-MAD (96 atoms): 741 s on 4 vCPUs (AMD EPYC).", "r²SCAN+rVV10 single points in our DFT code, with a search for lower electronic states and Bader charges (96 atoms): 270 s on 16 vCPUs (AMD EPYC).", "the phases, bands and saddle relaxed again in r²SCAN, in our DFT code, with steps from PET-MAD (96 atoms): 537 s on 8 vCPUs (AMD EPYC).", "r²SCAN single points in our DFT code, with a search for lower electronic states (96 atoms): 132 s on 16 vCPUs (AMD EPYC).", "the phases, bands and saddle relaxed again in PBEsol, in our DFT code, with steps from PET-MAD (96 atoms): 348 s on 8 vCPUs (AMD EPYC).", "PBEsol single points in our DFT code, with a search for lower electronic states (96 atoms): 40 s on 16 vCPUs (AMD EPYC).", "the phases, bands and saddle relaxed again in LDA, in our DFT code, with steps from PET-MAD (96 atoms): 340 s on 8 vCPUs (AMD EPYC).", "LDA single points in our DFT code, with a search for lower electronic states (96 atoms): 39 s on 16 vCPUs (AMD EPYC).", "HSE06 single points in our DFT code, with a search for lower electronic states (96 atoms): 39 s on one H200."]}